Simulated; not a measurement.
{"formula": "Tl2Sc2ZrSe6", "space_group": "C2/m", "property": "orbital make-up of the electronic states", "method": {"name": "r²SCAN+rVV10, with Löwdin's projections of the states", "program": "our DFT code", "known_error": "In our tests on 61 crystals, our DFT code and VASP agreed within 0.05 eV on a centre and 1 point on a share nine times in ten, but another choice of orbitals often changes a share by 10 to 60% of itself, and typically moves a centre by 0.1 eV, or by 0.3 for an early metal's d and 0.7 for a metal's p."}, "notes": ["Our DFT code projects the states on free atoms' orbitals, made orthogonal by Löwdin's method, and our own script averages over energy, so counts and shares are approximate.", "A shell's centre is the mean energy of the middle 80% of its filled states, over all its element's atoms, and its marks are the means around their 10% and 90% points. Its count includes its share of the bonds, so a formally empty shell has one too.", "Energies are from the valence-band top, and states are counted down to −17 eV. A shell may have gaps between its marks, so its centre is a mean and needn't be a level. Weight in a distant band can pull a mark far out, and the centre too.", "The shares of the highest filled and the lowest empty state are means over any states that are degenerate with them. Those within 0.3 eV can differ, since a flatter band nearby can outweigh that state.", "The rest of the states lies in shells that aren't named, such as most elements' outer s, or in no orbital, as between the atoms. Most metals' empty p shells aren't projected on, so their neighbours' counts and shares take in part of that weight.", "The d shell of Sc is wide enough to take in part of the neighbours' states, so its weight in the filled states can be too high.", "These states are calculated without spin–orbit coupling, which would split Se 4p and Tl 6p.", "The remaining notes are on the crystal's structure and ground state.", "Without spin–orbit coupling, a narrow gap in r²SCAN+rVV10 of a compound of Sb, Te, Hg or Tl can be too wide as well as too narrow."], "values": {"filled_shells": {"Tl 6s": {"electrons_per_atom": 1.9, "centre_eV": -4.89, "lower_mark_eV": -6.4, "upper_mark_eV": -1.5}, "Tl 6p": {"electrons_per_atom": 0.9, "centre_eV": null, "lower_mark_eV": null, "upper_mark_eV": -2.1}, "Sc 3d": {"electrons_per_atom": 1.6, "centre_eV": null, "lower_mark_eV": null, "upper_mark_eV": -1.6}, "Zr 4d": {"electrons_per_atom": 2.6, "centre_eV": null, "lower_mark_eV": null, "upper_mark_eV": -1.9}, "Se 4p": {"electrons_per_atom": 4.7, "centre_eV": -2.68, "lower_mark_eV": -4.4, "upper_mark_eV": -1.3}}, "shares_within_0.3_eV_of_the_valence_band_top_percent": {"Se 4p": 75, "Tl 6s": 18, "Sc 3d": 2, "Tl 6p": 1, "Zr 4d": 1, "the rest": 2}, "shares_within_0.3_eV_of_the_conduction_band_bottom_percent": {"Zr 4d": 40, "Sc 3d": 39, "Se 4p": 11, "Tl 6p": 3, "the rest": 6}, "shares_of_the_highest_filled_state_percent": {"Se 4p": 76, "Tl 6s": 20, "Sc 3d": 2, "the rest": 2}, "shares_of_the_lowest_empty_state_percent": {"Sc 3d": 43, "Zr 4d": 41, "Se 4p": 8, "Tl 6p": 3, "the rest": 5}}, "structure": {"cell": {"a": 6.696, "b": 11.621, "c": 8.051, "beta": 106.19}, "sites": [["Tl", "4g", 0, 0.166, 0], ["Sc", "4h", 0, 0.3321, 0.5], ["Zr", "2c", 0, 0, 0.5], ["Se", "4i", 0.2676, 0, 0.3023], ["Se", "8j", 0.233, 0.1647, 0.6976]], "relaxed_in": "r²SCAN+rVV10", "starting_structure": "a calculated one from the Alexandria database"}, "ground_state": {"method": "r²SCAN+rVV10", "program": "our DFT code", "energy_above_hull_meV_per_atom": 1, "magnetic_order": "none"}, "notes_on_the_results": {"notes": ["Part of Tl 6p lies far down, among the s bands, which pull its lower mark down to −12.9 eV, and can pull its centre too, which comes out at −5.36 eV, so neither is given as a value.", "Part of Sc 3d lies far down, among the s bands, which pull its lower mark down to −8.7 eV, and can pull its centre too, which comes out at −2.78 eV, so neither is given as a value.", "Part of Zr 4d lies far down, among the s bands, which pull its lower mark down to −9.4 eV, and can pull its centre too, which comes out at −3.36 eV, so neither is given as a value."]}, "run_times": {"this_property": ["Our DFT code, r²SCAN+rVV10 single point with density of states (11 atoms, 100 k-points, 700-point k-mesh for the density of states): 40 s on 16 vCPUs (Intel Xeon)."]}}